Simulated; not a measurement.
{"formula": "SrCu3Ti4O12", "space_group": "Im-3", "property": "altermagnetism and spin splitting", "method": {"name": "r²SCAN+U (U = 3 eV on Cu and 1.4 eV on Ti)", "program": "dft", "known_error": "Its classing of a given order agreed with a second analysis for all 137 antiferromagnets in our tests, so it is as sure as the calculated order and structure."}, "notes": ["In the calculated order, spins are opposed in all of the Cu–Cu pairs at 3.72 Å and in none at 5.26 Å. The real crystal's pattern can be another.", "The remaining notes are on the crystal's structure and ground state.", "In our tests on ten oxides and oxychlorides of divalent Cu, the gap in r²SCAN with a U missed measured ones by 0.4 eV on average, and was from 1.0 too narrow to 0.4 too wide.", "r²SCAN+U can choose the wrong magnetic order, or give one to a crystal that really has none."], "structure": {"cell": {"a": 7.437}, "sites": [["Sr", "2a", 0, 0, 0], ["Cu", "6b", 0, 0.5, 0.5], ["Ti", "8c", 0.25, 0.25, 0.25], ["O", "24g", 0, 0.1805, 0.3049]], "relaxed_in": "r²SCAN+U (U = 3 eV on Cu and 1.4 eV on Ti)", "starting_structure": "a calculated one from the Materials Project"}, "values": {"is_altermagnet": false, "largest_spin_moment_within_a_sphere_μB": 0.69}, "ground_state": {"method": "r²SCAN+U", "program": "dft", "energy_above_hull_meV_per_atom": 10, "magnetic_order": "antiferromagnetic"}, "notes_on_the_results": {"notes": ["It isn't an altermagnet, since a translation takes one spin's atoms to the other's, which makes the two spins' bands the same at every k-point. None of the orders that were searched is one."]}}